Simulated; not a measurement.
{"formula": "LuMnSi", "space_group": "Pnma", "property": "optical response and colour of a metal", "method": {"name": "r²SCAN", "program": "dft", "known_error": "In our tests on 21 metals, its reflectance near 633 nm missed the measured one by 4 percentage points in the median, but by 19 to 28 in copper, TiN and AuAl₂, and in an earlier test by 38 in VN."}, "notes": ["The spectrum is that of independent particles, without local fields or spin–orbit coupling. The free electrons' damping isn't calculated, but taken as 0.1 eV. The transitions between bands are smeared by 0.1 eV, and their lifetimes, which would smooth peaks and dips, are left out.", "A reflectance is a flat surface's at normal incidence, and the colour is that of its mirror reflection in daylight. They and ε are means over polarisations. The film is free-standing and has that mean ε, and the sunlight is AM1.5G. The sphere is far smaller than the wavelength, and a value for a range is a mean over photon energy. The dip is the lowest clear local minimum from 390 to 750 nm, and its place is only rough.", "These are the figures of the magnetic order that is given, and can change much with that order. The plasma energy and colour can be far off if the moments are false.", "The lowest plasmon is taken as the first energy at which ε₁ rises through zero with an ε₂ under 2, or under 5 if that zero is sharp. The strongest peak of energy loss can lie far higher. Over 8 eV ε₁ often grazes zero, so the plasmon can be many eV wide, and another zero could have counted. Its energy hasn't been tested against measurement.", "The remaining notes are on the crystal's structure and ground state.", "r²SCAN can give a metal moments that are too large, or that the real one lacks, and can choose the wrong order.", "r²SCAN's large moments on Mn made several metals' volumes over 5% too large in our tests."], "values": {"unscreened_plasma_energy_of_free_electrons_eV": 2.07, "least_unscreened_plasma_energy_over_polarisations_eV": 1.89, "polarisation_of_plasmon_and_onset": "along b", "lowest_plasmon_eV": 16.58, "interband_onset_eV": null, "reflectance_percent": {"450 nm": 48, "550 nm": 45, "633 nm": 46, "650 nm": 48}, "permittivity_at_633_nm": {"ε1": 2.4, "ε2": 15}, "dip_in_reflectance": {"wavelength_nm": 570, "reflectance_percent": 43}, "interband_ε2": {"0.5 eV": 35, "0.75 eV": 29, "1 eV": 24, "1.25 eV": 26, "1.5 eV": 25, "2 eV": 14, "3 eV": 10, "5 eV": 8.0}, "colour_CIELAB": {"L*": 73, "a*": -1, "b*": -3, "C*": 3}, "sunlight_absorbed_by_an_opaque_piece_percent": 49, "daylight_through_a_10_nm_film_percent": 28, "width_of_hyperbolic_range_eV": 0.0, "absorption_of_a_small_sphere_in_water_um2_per_um3": {"400 to 700 nm": 16, "700 to 1350 nm": 5.1}, "mean_interband_ε2_from_800_to_2500_nm": 28}, "structure": {"cell": {"a": 6.79, "b": 4.017, "c": 7.851}, "sites": [["Lu", "4c", 0.0223, 0.25, 0.1825], ["Mn", "4c", 0.1443, 0.25, 0.5633], ["Si", "4c", 0.2742, 0.25, 0.8816]], "relaxed_in": "r²SCAN", "starting_structure": "a measured one from the Crystallography Open Database"}, "ground_state": {"method": "r²SCAN", "program": "dft", "energy_above_hull_meV_per_atom": 0, "magnetic_order": "antiferromagnetic"}, "notes_on_the_results": {"notes": ["The free electrons' plasma energy is 2.07 eV (2.0 along a, 2.3 along b and 1.9 along c). The plasmon is given for light polarised along b, where the crystal conducts best. That polarisation's ε₁ first rises through zero at 0.33 eV, but with an ε₂ of 47 that is too damped to count as a plasmon. The lowest zero that is sharp, or has little loss, is the plasmon at 16.58 eV.", "For light polarised along b, the ε₂ of the transitions between bands is already over 1 at 0.3 eV, the lowest energy that is looked at, so no onset is given. A clear window, in which it stays under 1 just above the plasmon, is looked for only where the plasmon lies under 5 eV.", "At 633 nm, depending on the polarisation, it reflects 49% along a, 47% along b and 43% along c, a contrast of 5 points by the unrounded values.", "The absorption of a small sphere of it in water has no strong, clear peak between 0.5 and 5 eV, but rises to 52 μm² per μm³ by 5 eV. The sphere's plasmon needs ε₁ near −3.5 and a small ε₂.", "From 4.04 eV to 5.05 eV, ε₁ is negative for one polarisation and positive for another, and that is the widest of several such stretches. But to count as hyperbolic it has to be larger in size than ε₂ in both, and no such range is 0.05 eV wide. Within that stretch it comes nearest at 4.16 eV, where ε is 1.2 + 8.1i along a, 0.25 + 9.8i along b and −0.68 + 10i along c."]}, "run_times": {"this_property": ["r²SCAN single point with independent-particle optics (12 atoms, 420 k-points, 103 empty bands, spin-polarised): 44 min on 16 vCPUs (AMD EPYC)."]}}